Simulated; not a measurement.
{"formula": "Zn2MnN3", "space_group": "Cmc2_1", "property": "electric field gradients and quadrupole couplings", "method": {"name": "r²SCAN", "program": "dft", "known_error": "In our tests on 74 crystals, none a known magnet or with a U, 83 quadrupole couplings lay typically 10% from the measured ones, but small ones can be far off, and in four salts with nearly degenerate d orbitals Fe's Mössbauer splittings were mostly 1.6 to 3 times too large."}, "notes": ["The gradients are for atoms at rest. Vzz is the tensor's principal value of largest size. A coupling is the size of eQVzz/h, for the isotope's tabulated quadrupole moment Q (Stone, IAEA, INDC(NDS)-0833, 2021). A site's number counts its element's sites in the structure's order.", "The gradients are those of the magnetic state, whose order, uneven filling of the orbitals or slight distortion can give a site a gradient or an asymmetry that the structure's symmetry forbids. Where it makes a site's atoms differ, the largest is given. An NQR line leaves out the hyperfine field of that order, which would split it.", "The remaining notes are on the crystal's structure and ground state.", "r²SCAN can choose the wrong magnetic order, or give one to a crystal that really has none."], "caution": "The crystal's structure or ground state is in some doubt; see the notes after the results.", "structure": {"cell": {"a": 9.449, "b": 5.494, "c": 5.17}, "sites": [["Zn", "8b", 0.1647, 0.1677, 0], ["Mn", "4a", 0, 0.3343, 0.4875], ["N", "4a", 0, 0.3613, 0.8431], ["N", "8b", 0.1522, 0.1814, 0.3894]], "relaxed_in": "r²SCAN", "starting_structure": "a calculated one from the Alexandria database"}, "values": {"sites": {"Zn": {"Vzz_1e21_V_per_m2": 1.72, "asymmetry": 0.51, "isotope": "67Zn", "quadrupole_coupling_size_MHz": 5.08, "highest_NQR_line_MHz": 1.46}, "Mn": {"Vzz_1e21_V_per_m2": 2.62, "asymmetry": 0.18, "Vzz_axis": "at 53° to its shortest bond (to N)", "isotope": "55Mn", "quadrupole_coupling_size_MHz": 20.9, "highest_NQR_line_MHz": 6.22}, "N1": {"Vzz_1e21_V_per_m2": -2.27, "asymmetry": 0.37, "isotope": "14N", "quadrupole_coupling_size_MHz": 1.12, "highest_NQR_line_MHz": 0.946}, "N2": {"Vzz_1e21_V_per_m2": 1.4, "asymmetry": 0.24, "isotope": "14N", "quadrupole_coupling_size_MHz": 0.69, "highest_NQR_line_MHz": 0.559}}}, "ground_state": {"method": "r²SCAN", "program": "dft", "energy_above_hull_meV_per_atom": 40, "magnetic_order": "antiferromagnetic"}, "notes_on_the_results": {"notes": ["By Löwdin's projections, Mn's d orbitals hold 5.31 electrons, and dxy + dx²−y² − (dxz + dyz)/2 − dz² is +0.07, with z along the axis of Vzz. These counts move charge from anions to cations, so they compare only between sites with like neighbours, and to about 0.03 electron. A positive imbalance makes Vzz more positive, but uneven p orbitals, which aren't counted, often outweigh it.", "The remaining notes are on the crystal's structure and ground state.", "Without a U, the gap in r²SCAN of a compound with moments on an open d shell can be several times too narrow."]}, "run_times": {"this_property": ["r²SCAN single point with electric field gradients (24 atoms, 336 k-points, spin-polarised): 65 s on 16 vCPUs (AMD EPYC).", "r²SCAN single point (24 atoms, 336 k-points, spin-polarised): 85 s on 16 vCPUs (AMD EPYC).", "Together these used 40 vCPU-minutes."]}}